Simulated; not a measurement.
{"formula": "CaAl2Si3O10·3H2O", "space_group": "Cc", "property": "band gap", "method": {"name": "HSE06, without phonons or spin–orbit coupling, but for the values that name the coupling", "program": "dft"}, "structure": {"cell": {"a": 6.511, "b": 18.958, "c": 9.772, "beta": 109.06}, "sites": [["Ca", "4a", 0.0009, 0.1074, -0.0008], ["Al", "4a", 0.1884, 0.0327, 0.3822], ["Al", "4a", 0.2746, 0.2121, 0.5457], ["H", "4a", 0.0274, 0.3943, 0.3194], ["H", "4a", 0.0752, 0.4685, 0.3937], ["H", "4a", 0.3409, 0.3078, 0.2192], ["H", "4a", 0.3701, 0.2014, 0.9905], ["H", "4a", 0.4582, 0.1597, 0.1353], ["H", "4a", 0.4389, 0.2551, 0.3512], ["Si", "4a", 0.0811, 0.0824, 0.6479], ["Si", "4a", 0.109, 0.3798, 0.9449], ["Si", "4a", 0.4008, 0.3329, 0.7774], ["O", "4a", 0.0226, 0.2186, 0.4091], ["O", "4a", 0.0455, 0.0989, 0.2636], ["O", "4a", 0.1118, 0.0211, 0.5383], ["O", "4a", 0.1138, 0.0503, 0.8066], ["O", "4a", 0.1409, 0.4228, 0.3854], ["O", "4a", 0.1753, 0.3621, 0.7999], ["O", "4a", 0.2543, 0.145, 0.6629], ["O", "4a", 0.3253, 0.1729, 0.0585], ["O", "4a", 0.3313, 0.3887, 0.081], ["O", "4a", 0.3387, 0.2959, 0.6208], ["O", "4a", 0.4112, 0.3045, 0.3224], ["O", "4a", 0.4652, 0.049, 0.4179], ["O", "4a", 0.4766, 0.1867, 0.4738]], "relaxed_in": "r²SCAN", "starting_structure": "a measured one from the Crystallography Open Database"}, "values": {"band_gap_eV": 6.93, "gap_type": "direct", "valence_top_at": "Γ", "conduction_bottom_at": "Γ", "least_direct_gap_eV": 6.93, "band_gap_with_spin_orbit_eV": 6.93}, "ground_state": {"method": "r²SCAN", "program": "dft", "energy_above_hull_meV_per_atom": 8, "band_gap_eV": 5.77, "magnetic_order": "none"}, "notes_on_the_results": {"notes": ["Spin–orbit coupling doesn't change the gap in r²SCAN on this structure, and so is taken not to change HSE06's."], "on_the_method": {"known_error": "In our tests on 19 crystals other than halides to which it gave over 6 eV, HSE06 missed the measured gap, mostly an edge of absorption, by 0.65 eV on average, and was usually too narrow."}}, "run_times": {"this_property": ["HSE06 single point with band energies (50 atoms, 10 k-points, bands at 5 k-points): 92 s on 16 vCPUs (AMD EPYC).", "r²SCAN+SOC single point with band energies (50 atoms, 20 k-points, with a search for the band edges over many further k-points): 3.1 min on 16 vCPUs (AMD EPYC).", "Together these used 75 vCPU-minutes.", "Of these, the runs added for a study of the band edges with spin–orbit coupling (methods run: r²SCAN+SOC) used 50 vCPU-minutes.", "A calculation may also rest on runs that weren't added for it."]}}